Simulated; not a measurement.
{"formula": "PbSnTe2", "space_group": "R-3m", "property": "point defect", "of": {"defect": "Te vacancy"}, "method": {"name": "DD-RSH-CAM supercell at one k-point, with the atoms held where r²SCAN+rVV10 left them after a search in PBEsol, and corrected for its size", "program": "VASP 6.6.1, with our DFT code for the band gap and the permittivities, our DFT code for the step to the valence-band top, and pydefect 0.10.1 for the correction", "known_error": "Seven anion vacancies' levels were 0.2 eV from measured ones on average. Any check of this hybrid's levels against measurement, here or in the notes, used r²SCAN's step from the supercell's highest filled level to the valence-band top. None was repeated with the hybrid's own step, which is used here. That step is calculated in our DFT code, and is taken to be the same in VASP."}, "notes": ["The remaining notes are on the crystal's structure and ground state.", "Without spin–orbit coupling, the gap in r²SCAN+rVV10 of a compound of Pb, Bi or Po can be far wider than the real one, as it is in PbTe and Bi₂Te₃.", "With spin–orbit coupling a gap in r²SCAN+rVV10 is usually too narrow, so it needn't be nearer the real one than the gap without."], "caution": "Some of these results are doubtful; see the notes after them.", "structure": {"cell": {"a": 4.534, "c": 22.218}, "sites": [["Pb", "3a", 0, 0, 0], ["Sn", "3b", 0, 0, 0.5], ["Te", "6c", 0, 0, 0.2473]], "relaxed_in": "r²SCAN+rVV10", "starting_structure": "a calculated one from the Materials Project"}, "values": {"host_band_gap_eV": 0.44, "stable_charges": [2, 0], "further_charges_may_be_stable": true, "transition_levels": [{"charges": "+2/0", "above_valence_band_eV": 0.28, "below_conduction_band_eV": 0.15}]}, "ground_state": {"method": "r²SCAN+rVV10", "program": "our DFT code", "energy_above_hull_meV_per_atom": 5, "magnetic_order": "none"}, "notes_on_the_results": {"notes": ["Charges from +2 to 0 were calculated, in a supercell of 48 atoms whose images lie 12.0 Å apart. There, at one mean-value k-point, away from Γ, VASP relaxed seven defect structures with PBEsol, and then, with r²SCAN+rVV10, the best at each charge that the defect held. A relaxation stops, often at its first step in the second functional, once it is predicted to gain under 4 meV more in the first or 8 meV in the second, and that gain is counted. One that runs out of steps may have up to 50 meV left. The size correction (after Kumagai and Oba) uses a static permittivity taken as over 200. In our DFT code's perturbation theory with r²SCAN a polar vibration is too near zero in frequency to fix the permittivity, and that vibration is taken as real and very soft.", "VASP then ran DD-RSH-CAM on three of the defect's structures and on the perfect cell, with the atoms held. Those are the states that were stable in r²SCAN or might become so, and the hybrid hasn't tested any other charge. The valence-band top is the perfect cell's highest level, moved by DD-RSH-CAM's own step from its k-point to the true top, and the gap of 0.4 eV is DD-RSH-CAM's by our DFT code. Spin–orbit coupling is left out, and may narrow that gap by up to about 1 eV. The step from the perfect cell's highest filled level to the valence-band top is 0.39 eV, by two DD-RSH-CAM runs in our DFT code on r²SCAN+rVV10's structures: the perfect supercell at its one k-point, and the crystal's own cell on a k-mesh. Having only one k-point shifts that level, usually downwards through the exact exchange, and counting the step from it cancels that error. DD-RSH-CAM's share of exact exchange falls from 100% at short range to 3% at long range, which is the inverse of the crystal's electronic permittivity, and is half way between at 0.4 Å.", "As the Fermi level rises through the gap, the defect's charge goes from +2 to 0. (+2/0) lies 0.28 eV above the valence-band top and 0.15 eV below the conduction-band bottom. It takes more than one electron at once, but there the charge +1 lies 0.08 eV higher, so near that a negative U isn't shown. No negative state was found to be stable in the gap.", "Counting from the valence-band top, the study from r²SCAN+rVV10's energies, in HSE06's gap of 0.7 eV, has (+2/0) at 0.40 eV. That puts (+2/0) 0.26 eV below HSE06's conduction-band bottom.", "At a charge of +2, its 3 nearest Sn (at first 3.17 Å away) move by under 0.05 Å on average, and its 3 nearest Pb (at first 3.24 Å away) move about 0.05 Å outwards. At a charge of 0, its 3 nearest Sn (at first 3.17 Å away) move by under 0.05 Å on average, and its 3 nearest Pb (at first 3.24 Å away) move by up to 0.5 Å inwards.", "No run was made at a negative charge, since the search stops where PBEsol shows no level of the defect's own for more electrons, so such a state isn't ruled out. That near the valence-band top, and at so high a charge, (+2/0) may not lie in the gap at all, given the error of the correction for the cell's size."]}, "run_times": {"this_property": ["Our DFT code, r²SCAN DFPT permittivity and Born charges with their ground state (4 atoms, 256 k-points, 1,372-point k-mesh for the density and further k-points of its own for the field's response): 2.9 min on 4 vCPUs (AMD EPYC).", "Our DFT code, RPA@r²SCAN dielectric matrix at one q-point with its ground state (4 atoms, 4 k-points, 1,184 empty bands, 150 eV screening cutoff): 9 s on 16 vCPUs (AMD EPYC).", "Our DFT code, DD-RSH-CAM single point (4 atoms, 108 k-points): 21 s on 16 vCPUs (AMD EPYC).", "Our DFT code, DD-RSH-CAM's screened stand-in single point with band energies (4 atoms, 108 k-points, bands at 1 k-point): 30 s on 16 vCPUs (AMD EPYC).", "Our DFT code, r²SCAN single point, 2 runs (4 atoms): 4 s (64 k-points) and 7 s (256 k-points) on 4 vCPUs.", "Our DFT code, r²SCAN single point with band energies, 3 runs (4 atoms, 196 k-points): from 6 s (bands at 16 k-points) to 9 s (bands at 4 k-points) on 4 vCPUs, summing to 22 s.", "Our DFT code, HSE06 single point with band energies (4 atoms, 108 k-points, bands at 1 k-point): 13 s on 16 vCPUs (AMD EPYC).", "Our DFT code, r²SCAN DFPT Γ-point phonons, permittivity and Born charges with their ground state (4 atoms, 256 k-points, 1,372-point k-mesh for the density and further k-points of its own for the field's response): 5.5 min on 4 vCPUs (Intel Xeon Platinum 8259CL).", "Our DFT code, r²SCAN DFPT Γ-point phonons with their ground state (4 atoms, 1,323 k-points): 79 s on 4 vCPUs (AMD EPYC 9R45).", "pydefect, finite-size charge corrections, 8 runs: 2 to 3 s each on 4 vCPUs (AMD EPYC), summing to 19 s.", "Our DFT code, DD-RSH-CAM single point of the perfect supercell for the step to the valence-band top (48 atoms, 1 k-point): 18 s on 16 vCPUs (Intel Xeon).", "Our DFT code, DD-RSH-CAM single point with band edges for the step to the valence-band top (4 atoms, 196 k-points): 10 s on 16 vCPUs (Intel Xeon).", "Its runs, timed or not, include those on the perfect crystal, and the semilocal search for the defect's structures."]}}